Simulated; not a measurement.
{"formula": "YSc2SnB", "space_group": "P4/mmm", "property": "optical response and colour of a metal", "method": {"name": "r²SCAN", "program": "dft", "known_error": "In our tests on 21 metals, its reflectance near 633 nm missed the measured one by 4 percentage points in the median, but by 19 to 28 in copper, TiN and AuAl₂, and in an earlier test by 38 in VN."}, "notes": ["The spectrum is that of independent particles, without local fields or spin–orbit coupling. The free electrons' damping isn't calculated, but taken as 0.1 eV. The transitions between bands are smeared by 0.1 eV, and their lifetimes, which would smooth peaks and dips, are left out.", "A reflectance is a flat surface's at normal incidence, and the colour is that of its mirror reflection in daylight. They and ε are means over polarisations. The film is free-standing and has that mean ε, and the sunlight is AM1.5G. The sphere is far smaller than the wavelength, and a value for a range is a mean over photon energy."], "caution": "Some of these results are doubtful; see the notes after them.", "structure": {"cell": {"a": 4.698, "c": 4.954}, "sites": [["Y", "1a", 0, 0, 0], ["Sc", "2e", 0, 0.5, 0.5], ["Sn", "1c", 0.5, 0.5, 0], ["B", "1b", 0, 0, 0.5]], "relaxed_in": "r²SCAN", "starting_structure": "a calculated one from the Alexandria database"}, "values": {"unscreened_plasma_energy_of_free_electrons_eV": null, "polarisation_of_plasmon_and_onset": "none, as they are those of the mean ε", "lowest_plasmon_eV": null, "interband_onset_eV": null, "reflectance_percent": {"450 nm": 49, "550 nm": 47, "633 nm": 46, "650 nm": 46}, "permittivity_at_633_nm": {"ε1": 8.7, "ε2": 17}, "interband_ε2": {"0.5 eV": 20, "0.75 eV": 15, "1 eV": 16, "1.25 eV": 19, "1.5 eV": 19, "2 eV": 17, "3 eV": 20, "5 eV": 6.3}, "colour_CIELAB": {"L*": 74, "a*": 2, "b*": -3, "C*": 4}, "sunlight_absorbed_by_an_opaque_piece_percent": 52, "daylight_through_a_10_nm_film_percent": 25, "width_of_hyperbolic_range_eV": 0.0, "absorption_of_a_small_sphere_in_water_um2_per_um3": {"400 to 700 nm": 11, "700 to 1350 nm": 4.2}, "mean_interband_ε2_from_800_to_2500_nm": 17}, "ground_state": {"method": "r²SCAN", "program": "dft", "energy_above_hull_meV_per_atom": 89, "magnetic_order": "none"}, "notes_on_the_results": {"notes": ["In this method it is a semimetal, whose few free carriers depend on how the Fermi level is smeared. Their plasma energy comes out about 1.4 eV (1.4 across c and 1.6 along c), which is too rough to count as a value, and the plasmon gets none either.", "Up to 8 eV, the mean ε₂ of the transitions between bands has local peaks of 21 at 2.9 eV, 13 at 4.0 eV and 4.8 at 7.4 eV. It is already over 1 at 0.3 eV, the lowest energy that is looked at, so no onset is given.", "Between 0.5 and 5 eV, a small sphere of it in water absorbs with its most prominent peak at 3.60 eV, where its cross-section for each volume is 40 μm² per μm³ and ε is −0.59 + 8.3i for the polarisation that absorbs most. By 5 eV that cross-section has risen further, to 83. The sphere's plasmon needs ε₁ near −3.5 and a small ε₂.", "From 3.64 eV to 4.03 eV, ε₁ is negative for one polarisation and positive for another, and that is the widest of several such stretches. But to count as hyperbolic it has to be larger in size than ε₂ in both, and no such range is 0.05 eV wide. Within that stretch it comes nearest at 3.95 eV, where ε is 2.6 + 12i across c and −2.3 + 11i along c."]}, "run_times": {"this_property": ["r²SCAN single point with independent-particle optics (5 atoms, 588 k-points, 294-point k-mesh for the optics, 73 bands, k·p interpolation between the k-points): 24 s on 4 vCPUs (AMD EPYC)."]}}